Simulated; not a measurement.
{"series": "On the (110) face of a rutile dioxide, a metal atom takes 3 Me₂amd", "what_changes": "the compound", "about": "These values are gathered from the members' own records, and the series may have further members that aren't given here. A pair of members is compared in the methods that have both. The methods disagree on it if two put it in opposite orders, each by more than any stated margin, and it's otherwise too close to tell if one is within that margin. Signs are counted likewise. A percentage is null where the mean size is within the margin. Agreement between methods doesn't show that they're right.", "quantities": [{"quantity": "the energy to take up the last ligand from its acid, in eV", "methods_and_checks": ["A model of a step in thermal atomic layer etching. Materials and reagents are varied systematically, so this pair needn't be a known or workable etch. Each value is the energy of its equation's right side less the left, so a large positive one is a very unfavourable step. What isn't in square brackets is a gas. Each gas is the one written molecule, though some would condense or form dimers, as those of Al and Ga do strongly. Plane-wave PAW DFT, with no zero-point terms. Learned potentials proposed the structures, r²SCAN+rVV10 converged them, and any other method is a single point on those. RPBE has no dispersion term, so can put a state that dispersion binds, as it does a large adsorbed molecule, far too high. This sort missed our check against whether acetylacetone etches oxide powders continuously, a little or not at all, which tests only an order. Over 9 cases, the energy of an atom's whole removal from one flat face in r²SCAN+rVV10 put 7 of 20 like pairs (35%) in the measured order, where the mark was 75% and chance gives 50%. So these energies alone don't tell which oxides an acid etches. No other acid was tested. Split afterwards, 4 of 6 pairs of one valence were right, but only 3 of the other 14. The likely reason is that these energies lack the entropy of the gas that is used up, and so favour a metal that takes more ligands. With two or more ligands on the atom, one search alone can miss a far lower form. "], "members": [{"member": "SnO₂", "note": "[Sn with 2 Me₂amd, 2 H] + H(Me₂amd) → [Sn with 3 Me₂amd, 3 H]. With 3 Me₂amd, the Sn atom has moved 4.9 Å from its site, and is already partly removed. Me₂amd is N,N'-dimethylacetamidinate. By a learned potential, the surface with 3 Me₂amd on its Sn atom and 3 H on its O atoms is metastable by about 3.1 eV. Its own record lists a doubt.", "r²SCAN+rVV10": 0.27, "HSE06-D3(BJ)": 0.12, "rev-vdW-DF2": 0.07, "RPBE": 0.15}, {"member": "TiO₂", "note": "[Ti with 2 Me₂amd, 2 H] + H(Me₂amd) → [Ti with 3 Me₂amd, 3 H]. With 3 Me₂amd, the Ti atom has moved 4.6 Å from its site, and is already partly removed. Me₂amd is N,N'-dimethylacetamidinate. By a learned potential, the surface with 3 Me₂amd on its Ti atom and 3 H on its O atoms is metastable by about 3.0 eV. Its own record lists a doubt.", "r²SCAN+rVV10": 0.66, "HSE06-D3(BJ)": 0.61, "rev-vdW-DF2": 0.63, "RPBE": 1.34, "ωB97M-V": 0.6}], "agreement": {"margin": 0.03, "all methods but RPBE": {"on_each_member's_sign": {"agree": 2, "disagree": 0}, "on_each_pair's_order": {"agree": 1, "disagree": 0}}, "all methods": {"on_each_member's_sign": {"agree": 2, "disagree": 0}, "on_each_pair's_order": {"agree": 1, "disagree": 0}}, "HSE06-D3(BJ) against r²SCAN+rVV10": {"on_each_member's_sign": {"agree": 2, "disagree": 0}, "on_each_pair's_order": {"agree": 1, "disagree": 0}, "mean_difference": -0.1, "mean_absolute_difference_as_percent_of_the_mean_size": 21.5, "mean_absolute_difference_in_changes_between_members_as_percent_of_their_mean_size": 25.6}, "rev-vdW-DF2 against r²SCAN+rVV10": {"on_each_member's_sign": {"agree": 2, "disagree": 0}, "on_each_pair's_order": {"agree": 1, "disagree": 0}, "mean_difference": -0.115, "mean_absolute_difference_as_percent_of_the_mean_size": 24.7, "mean_absolute_difference_in_changes_between_members_as_percent_of_their_mean_size": 43.6}, "RPBE against r²SCAN+rVV10": {"on_each_member's_sign": {"agree": 2, "disagree": 0}, "on_each_pair's_order": {"agree": 1, "disagree": 0}, "mean_difference": 0.28, "mean_absolute_difference_as_percent_of_the_mean_size": 86.0, "mean_absolute_difference_in_changes_between_members_as_percent_of_their_mean_size": 205.1}}}]}